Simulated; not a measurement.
{"formula": "Ni3Co3Se8", "space_group": "R-3m", "property": "plasma frequency and Fermi velocity", "method": {"name": "r²SCAN", "program": "The DFT code and BoltzTraP2 26.3.1", "known_error": "In our tests on 28 metals, its plasma frequencies missed the measured ones by 13% in the median and were mostly too high, most of all in the magnets Fe and FeSn, at 1.7 and 2.6 times the measured."}, "notes": ["BoltzTraP2 interpolated the bands from 111 irreducible k-points. The sums over the Fermi surface are at 300 K, without spin–orbit coupling. The plasma frequency is Drude's, unscreened. All electrons are taken to have one mean free path λ, which isn't calculated. Correlations that make electrons heavier are left out."], "structure": {"cell": {"a": 6.944, "c": 17.152}, "sites": [["Ni", "3a", 0, 0, 0], ["Ni", "6c", 0, 0, 0.3744], ["Co", "9d", 0.5, 0, 0.5], ["Se", "6c", 0, 0, 0.2406], ["Se", "18h", 0.1556, 0.8444, 0.0876]], "relaxed_in": "r²SCAN", "starting_structure": "a calculated one from the Alexandria database"}, "values": {"plasma_frequency_eV": 2.87, "rms_fermi_velocity_1e5_m_per_s": 3.34, "resistivity_times_mean_free_path_1e-16_ohm_m2": 21.7, "lowest_plasma_frequency_eV": 2.81, "highest_plasma_frequency_eV": 2.98, "resistivity_times_mean_free_path_along_best_axis_1e-16_ohm_m2": 21.6, "resistivity_times_mean_free_path_along_worst_axis_1e-16_ohm_m2": 21.8}, "ground_state": {"method": "r²SCAN", "program": "dft", "energy_above_hull_meV_per_atom": 0, "magnetic_order": "none"}, "notes_on_the_results": {"notes": ["The plasma frequency is 2.81 eV in the ab plane and 2.98 along c, with a root mean square of 2.87. On their own k-mesh, these sums have 0.48 states per eV and atom at the Fermi level.", "The resistivity times λ is 21.6 × 10⁻¹⁶ Ω m² in the ab plane and 21.8 along c, with a harmonic mean of 21.7."]}, "run_times": {"this_property": ["r²SCAN single point with band energies, 3 runs (14 atoms, 6×6×6 k-mesh): from 7 s (bands at 44 k-points) to 80 s (bands at 320 k-points) on 16 vCPUs, summing to 1.9 min.", "BoltzTraP2, band interpolation and Boltzmann transport, 2 runs (14 atoms, 6 bands): 3 s (44 irreducible k-points) and 3 s (111 irreducible k-points) on 4 vCPUs (AMD EPYC).", "Together these used 31 vCPU-minutes."]}}